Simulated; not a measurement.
{"formula": "CoPO4", "space_group": "I-4", "property": "band gap", "method": {"name": "HSE06, without phonons or spin–orbit coupling", "program": "dft", "known_error": "In our tests on 44 magnetic insulators of 3d metals, HSE06 missed the measured gap, mostly an edge of absorption, by 0.7 eV on average, and was usually too wide."}, "notes": ["Whether the gap is direct is judged in the zone of the magnetic cell, which is twice as large as the crystal's primitive cell and folds its bands.", "Excitations within a partly filled d shell can absorb light far below this gap.", "The remaining notes are on the crystal's structure and ground state.", "r²SCAN+U can choose the wrong magnetic order, or give one to a crystal that really has none."], "caution": "The crystal's structure or ground state is in some doubt; see the notes after the results.", "values": {"band_gap_eV": 3.06, "gap_type": "indirect", "least_direct_gap_eV": 3.22, "sizes_of_the_largest_moments_within_atomic_spheres_μB": {"Co": 2.99, "O": 0.12}}, "measured": ["Measured on CoPO4 (Pnma): ordered moment 3.1 μB (for Co, neutron powder diffraction)."], "structure": {"cell": {"a": 4.818, "c": 7.911}, "sites": [["Co", "2a", 0, 0, 0], ["P", "2c", 0, 0.5, 0.25], ["O", "8g", 0.1359, 0.2743, 0.1404]], "relaxed_in": "r²SCAN+U (U = 2.3 eV on Co)", "starting_structure": "a calculated one from the Open Quantum Materials Database"}, "ground_state": {"method": "r²SCAN+U", "program": "dft", "energy_above_hull_meV_per_atom": 63, "band_gap_eV": 1.6, "magnetic_order": "antiferromagnetic"}, "notes_on_the_results": {"notes": ["The remaining notes are on the crystal's structure and ground state.", "Another structure of this formula, one from the Materials Project in space group Cmcm, lies 48 meV per atom below the crystal.", "Another structure of this formula, one from the Materials Project in space group Pnma, lies 41 meV per atom below the crystal."]}, "run_times": {"this_property": ["HSE06 single point with band energies (12 atoms, 54 k-points, bands at 4 k-points, spin-polarised): 42 s on 16 vCPUs (Intel Xeon)."]}}